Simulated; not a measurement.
{"series": "β-Hydride elimination from X in CrO2X2, in the gas", "what_changes": "the ligand X", "about": "These values are gathered from the members' own records, and the series may have further members that aren't given here. A pair of members is compared in the methods that have both. The methods disagree on it if two put it in opposite orders, each by more than any stated margin, and it's otherwise too close to tell if one is within that margin. Signs are counted likewise. A percentage is null where the mean size is within the margin. Agreement between methods doesn't show that they're right.", "quantities": [{"quantity": "the reaction's enthalpy at 298 K, in kJ/mol", "methods_and_checks": ["Single points, in Gaussian bases, on PBE0-D3(BJ) structures, with shared vibrational and spin–orbit terms. CCSD(T) is in a triple-zeta basis, with MP2's correction to quadruple zeta. A member may never have been made. The check that follows covers only the members that are marked as within it. On 16 measured enthalpies of reductive elimination (of H2, CH4, SiH4 or a halogen, mostly from groups 13 and 14), ωB97M-V is off by a mean of 11 kJ/mol (3.7%), and passes the marks that were set beforehand."], "members": [{"member": "CrO2Et2 (X = Et)", "ωB97M-V": 120.3, "PBE0-D3(BJ)": 135.2, "r²SCAN-D4": 135.0, "ωB97M(2)": 113.4, "CCSD(T)": 111.9}, {"member": "CrO2(NMe2)2 (X = NMe2, dimethylamido)", "ωB97M-V": 128.2, "PBE0-D3(BJ)": 157.4, "r²SCAN-D4": 166.5, "ωB97M(2)": 152.5, "CCSD(T)": 137.9}, {"member": "CrO2(OiPr)2 (X = OiPr, isopropoxo)", "ωB97M-V": 117.1, "PBE0-D3(BJ)": 138.0, "r²SCAN-D4": 156.4, "ωB97M(2)": 145.0, "CCSD(T)": 131.8}], "agreement": {"margin": 4.0, "all methods": {"on_each_member's_sign": {"agree": 3, "disagree": 0}, "on_each_pair's_order": {"agree": 2, "disagree": 0, "too_close_to_tell": 1}}, "PBE0-D3(BJ) against ωB97M-V": {"on_each_member's_sign": {"agree": 3, "disagree": 0}, "on_each_pair's_order": {"agree": 2, "disagree": 0, "too_close_to_tell": 1}, "mean_difference": 21.7, "mean_absolute_difference_as_percent_of_the_mean_size": 17.8, "mean_absolute_difference_in_changes_between_members_as_percent_of_their_mean_size": 128.8}, "r²SCAN-D4 against ωB97M-V": {"on_each_member's_sign": {"agree": 3, "disagree": 0}, "on_each_pair's_order": {"agree": 2, "disagree": 0, "too_close_to_tell": 1}, "mean_difference": 30.8, "mean_absolute_difference_as_percent_of_the_mean_size": 25.2, "mean_absolute_difference_in_changes_between_members_as_percent_of_their_mean_size": 221.6}, "ωB97M(2) against ωB97M-V": {"on_each_member's_sign": {"agree": 3, "disagree": 0}, "on_each_pair's_order": {"agree": 2, "disagree": 0, "too_close_to_tell": 1}, "mean_difference": 15.1, "mean_absolute_difference_as_percent_of_the_mean_size": 16.2, "mean_absolute_difference_in_changes_between_members_as_percent_of_their_mean_size": 313.5}, "CCSD(T) against ωB97M-V": {"on_each_member's_sign": {"agree": 3, "disagree": 0}, "on_each_pair's_order": {"agree": 2, "disagree": 0, "too_close_to_tell": 1}, "mean_difference": 5.33, "mean_absolute_difference_as_percent_of_the_mean_size": 9.0, "mean_absolute_difference_in_changes_between_members_as_percent_of_their_mean_size": 208.1}}}, {"quantity": "the saddle point's enthalpy over the separate reactants at 298 K, in kJ/mol", "methods_and_checks": ["Single points, in Gaussian bases, on PBE0-D3(BJ) structures, with shared vibrational and spin–orbit terms. CCSD(T) is in a triple-zeta basis, with MP2's correction to quadruple zeta. A member may never have been made. The check that follows covers only the members that are marked as within it. A check on 9 measured activation energies (of β-hydride elimination from alkyls of B, Al and Ga, and of the decay of SiH4, Si2H6 and GeH4) missed its marks, as only 5 gave a saddle in PBE0. With ωB97M-V added for such saddles, 9 of the same cases give one, and ωB97M-V is off by a mean of 10 kJ/mol (6.3%), and most on Si2H6, whose saddle lies under its products. Its changes between like molecules are 83% off, and too few are clear for a verdict."], "members": [{"member": "CrO2Et2 (X = Et)", "note": "PBE0-D3(BJ) gave no saddle here that could be followed down to both sides, so for this barrier the structures and vibrations of the saddle and the reactants are ωB97M-V's.", "ωB97M-V": 134.1, "PBE0-D3(BJ)": 147.4, "r²SCAN-D4": 146.1, "ωB97M(2)": 122.6, "CCSD(T)": 125.6}, {"member": "CrO2(NMe2)2 (X = NMe2, dimethylamido)", "ωB97M-V": 216.2, "PBE0-D3(BJ)": 223.0, "r²SCAN-D4": 213.4, "ωB97M(2)": 206.2, "CCSD(T)": 204.5}, {"member": "CrO2(OiPr)2 (X = OiPr, isopropoxo)", "ωB97M-V": 179.4, "PBE0-D3(BJ)": 192.3, "r²SCAN-D4": 196.2, "ωB97M(2)": 181.4, "CCSD(T)": 178.5}], "agreement": {"margin": 4.0, "all methods": {"on_each_member's_sign": {"agree": 3, "disagree": 0}, "on_each_pair's_order": {"agree": 3, "disagree": 0}}, "PBE0-D3(BJ) against ωB97M-V": {"on_each_member's_sign": {"agree": 3, "disagree": 0}, "on_each_pair's_order": {"agree": 3, "disagree": 0}, "mean_difference": 11.0, "mean_absolute_difference_as_percent_of_the_mean_size": 6.2, "mean_absolute_difference_in_changes_between_members_as_percent_of_their_mean_size": 7.9}, "r²SCAN-D4 against ωB97M-V": {"on_each_member's_sign": {"agree": 3, "disagree": 0}, "on_each_pair's_order": {"agree": 3, "disagree": 0}, "mean_difference": 8.67, "mean_absolute_difference_as_percent_of_the_mean_size": 6.0, "mean_absolute_difference_in_changes_between_members_as_percent_of_their_mean_size": 23.9}, "ωB97M(2) against ωB97M-V": {"on_each_member's_sign": {"agree": 3, "disagree": 0}, "on_each_pair's_order": {"agree": 3, "disagree": 0}, "mean_difference": -6.5, "mean_absolute_difference_as_percent_of_the_mean_size": 4.4, "mean_absolute_difference_in_changes_between_members_as_percent_of_their_mean_size": 16.4}, "CCSD(T) against ωB97M-V": {"on_each_member's_sign": {"agree": 3, "disagree": 0}, "on_each_pair's_order": {"agree": 3, "disagree": 0}, "mean_difference": -7.03, "mean_absolute_difference_as_percent_of_the_mean_size": 4.0, "mean_absolute_difference_in_changes_between_members_as_percent_of_their_mean_size": 13.2}}}]}